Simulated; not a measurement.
{"material": "amorphous Sc₀.₇Zn₀.₃O₁.₃₅ on monolayer WS₂", "family": "amorphous insulators on monolayer channels", "design": {"channel": "WS2", "host": "Sc", "guest": "Zn", "share": 0.3, "nitrogen": 0}, "what": "one periodic stack of amorphous Sc₀.₇Zn₀.₃O₁.₃₅ and monolayer WS₂, with two interfaces", "formula": "Sc38W12Zn16H8O77S24", "method": "A stack is periodic, with one perfect trigonal prismatic sheet of 12 formula units between the two faces of a film of the insulator. The film was melted and quenched alone by the learned potential PET-MAD, with every mass set to 25 u, and four hydrogens on each face, which extra anions balance (two H₂O in an oxide). Restraints kept it within 21 Å, the anions apart, and each hydrogen on an anion near its face. That potential, with D3's dispersion, laid the sheet on the film and set the stack's height. Then r²SCAN+rVV10 relaxed its atoms for up to about eight steps at Γ, and r²SCAN at one other k-point lined up the sheet and the film's middle by the potentials at their atoms. The insulator's edges are medians over 6 cells of the glass alone, which PET-MAD quenched and r²SCAN relaxed. They are from PBE0 with 1/ε∞ of exact exchange, in one snapshot of PET-MAD's zero-point and 300 K vibrations. The sheet is cut from the 2H crystal, as r²SCAN+rVV10 relaxes that. Its edges are the free sheet's in HSE06, each moved as spin–orbit coupling moves r²SCAN's. The code is our DFT code, but for the crystal, the spin–orbit shifts and the glass's ε∞, which are VASP's.", "check_against_measurements": {"summary": "This method failed its check, against 20 barriers for holes by photoemission on MoS₂ and WS₂ of one or more layers. A change of insulator was 1.31 eV off (root mean square), where 0.5 was allowed and predicting no change gives 1.28. The values were 1.0 eV off, and the worst, one each of TiO₂ and ZnO, 2.5 eV. Three changes of channel on silica were 0.95 eV off, against 0.57. Six conduction edges by internal photoemission were from 0.4 eV too low to 1.4 eV too high. These figures are from before hydrogen was tethered to the anions in the melt. The channel's gap, which the barrier for electrons subtracts, is unchecked, as are the density, the permittivity and the bonds.", "properties": {}}, "caveats": ["The barriers rest on the dipoles of the film's faces, which the potential and the assumed amount of hydrogen set, and the standard errors leave that out. The potential feels no long-range field, and nothing keeps a film unpolarised. So a stack's barriers are for the film's middle, between faces whose own can differ by 2 eV. An insulator that is grown on a sheet may meet it quite differently, and its screening of the sheet's gap isn't included.", "A stack has a gap if r²SCAN gives it over 0.3 eV at its one k-point. The others are averaged in, and the mean is unsound if they are the majority.", "By our own rule, a cell is partly crystallised if its cations' strongest Bragg peak is over half a perfect crystal's. Glassy ones have 0.15 to 0.4 of it, and some lie between.", "The hybrid's gaps of these glasses can miss those of real films by about 2 eV either way. Silica's is 9.9 eV against a measured 8.9 (Afanas'ev and Stesmans, 2000).", "The quick quench leaves defects in some films, such as molecules of water, or silicon with under four anions."], "this_stack": {"electron_barrier_ev": 2.228, "hole_barrier_ev": 0.906, "r2scan_gap_at_one_k_point_ev": 1.521}, "mean_of_all_stacks": {"electron_barrier_ev": 2.009, "hole_barrier_ev": 1.124, "percent_with_a_gap": 100.0}, "partly_crystallised": false, "strongest_bragg_peak_of_the_cations": 0.355, "closest_pair_across_without_hydrogen": {"atoms": "S–O", "angstrom": 2.97}, "hydrogens_on_no_anion": 0, "quench_ps": 14.7, "structure_from_learned_potential": {"lattice_angstrom": [[10.97, 0.0, 0.0], [-5.485, 9.5, 0.0], [0.0, 0.0, 25.389]], "sites_fractional": [["W", 0.1619, 0.6635, 0.0577], ["S", 0.8266, 0.3303, 0.9986], ["S", 0.8307, 0.3304, 0.1203], ["W", 0.3286, 0.9965, 0.0587], ["S", 0.9944, 0.6629, 0.9971], ["S", 0.9973, 0.6638, 0.1203], ["W", 0.1627, 0.1629, 0.0578], ["S", 0.8286, 0.8292, 0.9973], ["S", 0.8289, 0.8299, 0.1207], ["W", 0.3296, 0.4962, 0.0573], ["S", 0.9946, 0.1616, 0.9963], ["S", 0.9951, 0.1635, 0.1179], ["W", 0.4958, 0.8301, 0.059], ["S", 0.1621, 0.497, 0.9957], ["S", 0.1622, 0.4959, 0.1172], ["W", 0.4956, 0.33, 0.0587], ["S", 0.162, 0.9954, 0.9969], ["S", 0.1622, 0.9977, 0.12], ["W", 0.6621, 0.663, 0.059], ["S", 0.3296, 0.329, 0.9962], ["S", 0.3278, 0.33, 0.1196], ["W", 0.828, 0.995, 0.0588], ["S", 0.4973, 0.6652, 0.9968], ["S", 0.4938, 0.6624, 0.12], ["W", 0.6617, 0.1627, 0.0597], ["S", 0.3298, 0.8306, 0.997], ["S", 0.328, 0.8289, 0.12], ["W", 0.8287, 0.4976, 0.0594], ["S", 0.4964, 0.163, 0.9974], ["S", 0.4947, 0.1631, 0.1205], ["W", 0.9953, 0.8298, 0.0589], ["S", 0.6626, 0.4967, 0.9975], ["S", 0.6614, 0.4964, 0.1207], ["W", 0.9954, 0.3297, 0.0573], ["S", 0.6634, 0.9979, 0.9983], ["S", 0.6619, 0.9961, 0.1209], ["O", 0.834, 0.6266, 0.329], ["Sc", 0.9957, 0.3289, 0.4941], ["O", 0.9703, 0.6402, 0.4642], ["O", 0.5562, 0.0888, 0.5661], ["O", 0.6523, 0.9925, 0.3908], ["Sc", 0.329, 0.5771, 0.6312], ["Sc", 0.1407, 0.674, 0.4101], ["O", 0.0169, 0.6955, 0.714], ["O", 0.1615, 0.5252, 0.2314], ["Sc", 0.0598, 0.1311, 0.2941], ["O", 0.3336, 0.1903, 0.5376], ["Sc", 0.6004, 0.6775, 0.4996], ["O", 0.8206, 0.3082, 0.3737], ["O", 0.4823, 0.2835, 0.645], ["O", 0.7734, 0.7774, 0.5499], ["O", 0.9098, 0.135, 0.3361], ["O", 0.8428, 0.7102, 0.7883], ["Sc", 0.3493, 0.247, 0.3502], ["Sc", 0.31, 0.4665, 0.7788], ["Sc", 0.8282, 0.9826, 0.6739], ["Sc", 0.1066, 0.1718, 0.7462], ["O", 0.8146, 0.3315, 0.662], ["O", 0.3306, 0.2998, 0.7361], ["O", 0.7841, 0.1639, 0.7932], ["Zn", 0.5035, 0.3337, 0.7964], ["O", 0.4697, 0.1083, 0.7187], ["Sc", 0.1162, 0.7336, 0.5259], ["O", 0.6067, 0.7395, 0.3461], ["Zn", 0.7368, 0.1786, 0.6048], ["O", 0.9601, 0.4834, 0.78], ["O", 0.2958, 0.8498, 0.5699], ["O", 0.0255, 0.0727, 0.5637], ["O", 0.9407, 0.2765, 0.5801], ["Zn", 0.6316, 0.2716, 0.6916], ["Zn", 0.663, 0.1936, 0.5028], ["Sc", 0.7443, 0.9284, 0.3149], ["O", 0.3111, 0.3857, 0.6234], ["Sc", 0.1516, 0.1425, 0.4866], ["O", 0.6096, 0.9364, 0.2711], ["O", 0.4075, 0.784, 0.6471], ["Zn", 0.2865, 0.9546, 0.3409], ["O", 0.1785, 0.0218, 0.7522], ["O", 0.829, 0.29, 0.88], ["O", 0.1913, 0.3275, 0.3281], ["Zn", 0.0594, 0.9709, 0.6133], ["Sc", 0.8589, 0.0495, 0.4151], ["Sc", 0.8038, 0.6845, 0.6083], ["O", 0.2899, 0.2027, 0.4284], ["O", 0.1766, 0.0612, 0.3216], ["Sc", 0.1422, 0.6839, 0.7783], ["O", 0.2016, 0.9585, 0.6451], ["O", 0.441, 0.6401, 0.4445], ["O", 0.0494, 0.1409, 0.6681], ["Sc", 0.2789, 0.4318, 0.2614], ["Zn", 0.6406, 0.1504, 0.8506], ["Sc", 0.2732, 0.5636, 0.4959], ["Sc", 0.9991, 0.8301, 0.3202], ["O", 0.6897, 0.8267, 0.8484], ["O", 0.4175, 0.6438, 0.5581], ["Sc", 0.4802, 0.8572, 0.437], ["Sc", 0.9595, 0.3211, 0.816], ["O", 0.3364, 0.8023, 0.3658], ["Sc", 0.4467, 0.7822, 0.7262], ["O", 0.413, 0.3572, 0.2723], ["O", 0.9052, 0.9231, 0.2648], ["Sc", 0.1938, 0.6638, 0.2899], ["O", 0.4569, 0.1398, 0.3476], ["Sc", 0.8155, 0.9844, 0.5354], ["O", 0.0599, 0.5436, 0.3427], ["O", 0.7433, 0.6682, 0.447], ["O", 0.2813, 0.8172, 0.7262], ["Sc", 0.951, 0.4682, 0.595], ["O", 0.722, 0.9885, 0.6088], ["Sc", 0.7192, 0.9633, 0.7877], ["Sc", 0.1068, 0.2589, 0.5985], ["Zn", 0.4745, 0.8091, 0.3151], ["O", 0.5364, 0.9564, 0.8895], ["Zn", 0.6688, 0.6558, 0.8183], ["O", 0.1294, 0.5419, 0.6497], ["Sc", 0.3549, 0.0249, 0.5207], ["O", 0.9316, 0.9776, 0.4729], ["O", 0.1782, 0.3376, 0.5205], ["O", 0.895, 0.8986, 0.3733], ["Sc", 0.0318, 0.3441, 0.3705], ["Zn", 0.992, 0.4138, 0.7042], ["O", 0.1155, 0.4817, 0.4362], ["Zn", 0.8511, 0.4763, 0.3474], ["Sc", 0.1933, 0.7725, 0.6521], ["O", 0.5119, 0.9234, 0.7885], ["O", 0.8092, 0.144, 0.4883], ["O", 0.1007, 0.8284, 0.3869], ["O", 0.4082, 0.5774, 0.7089], ["O", 0.6062, 0.8711, 0.5052], ["O", 0.6424, 0.4295, 0.7359], ["Sc", 0.4552, 0.3661, 0.578], ["Sc", 0.3213, 0.1289, 0.6869], ["O", 0.486, 0.1738, 0.8288], ["O", 0.0933, 0.3516, 0.7473], ["O", 0.2759, 0.7493, 0.4727], ["Zn", 0.3878, 0.8072, 0.8478], ["O", 0.3012, 0.6369, 0.7996], ["O", 0.8907, 0.8427, 0.6613], ["O", 0.3447, 0.6049, 0.305], ["Zn", 0.4714, 0.3475, 0.4505], ["Sc", 0.4988, 0.8737, 0.5766], ["Sc", 0.9802, 0.852, 0.7378], ["Sc", 0.9585, 0.8247, 0.4402], ["O", 0.1414, 0.2867, 0.8306], ["Sc", 0.3655, 0.0009, 0.7836], ["Sc", 0.4993, 0.4537, 0.6897], ["O", 0.5609, 0.474, 0.5123], ["O", 0.9122, 0.0016, 0.7545], ["O", 0.6421, 0.319, 0.4467], ["O", 0.2262, 0.8338, 0.8306], ["Sc", 0.7601, 0.5019, 0.4826], ["O", 0.0979, 0.5346, 0.5382], ["O", 0.7876, 0.3994, 0.5433], ["O", 0.1575, 0.8177, 0.282], ["O", 0.144, 0.9252, 0.4979], ["Zn", 0.4261, 0.5728, 0.3709], ["O", 0.035, 0.226, 0.4317], ["O", 0.6568, 0.8755, 0.7169], ["O", 0.4997, 0.4449, 0.3806], ["O", 0.61, 0.5523, 0.6262], ["O", 0.4899, 0.4977, 0.8146], ["O", 0.9882, 0.6773, 0.5948], ["Zn", 0.8366, 0.55, 0.7521], ["O", 0.4846, 0.0395, 0.459], ["O", 0.1235, 0.2462, 0.2267], ["Zn", 0.6882, 0.6288, 0.3707], ["Sc", 0.6148, 0.1623, 0.3915], ["H", 0.0961, 0.4893, 0.2026], ["H", 0.0755, 0.2246, 0.1932], ["H", 0.8884, 0.9009, 0.2278], ["H", 0.4759, 0.3432, 0.2501], ["H", 0.5097, 0.966, 0.9247], ["H", 0.8351, 0.3284, 0.9147], ["H", 0.6393, 0.8296, 0.8791], ["H", 0.1656, 0.2578, 0.8629]]}, "structure_after_r2scan": {"lattice_angstrom": [[10.97, 0.0, 0.0], [-5.485, 9.5, 0.0], [0.0, 0.0, 25.389]], "sites_fractional": [["W", 0.1718, 0.6218, 0.0559], ["S", 0.8373, 0.287, 0.9958], ["S", 0.8397, 0.2884, 0.1189], ["W", 0.3382, 0.955, 0.0567], ["S", 0.0044, 0.6214, 0.9945], ["S", 0.006, 0.6222, 0.1183], ["W", 0.1723, 0.1217, 0.056], ["S", 0.8386, 0.7882, 0.9945], ["S", 0.8386, 0.7884, 0.1183], ["W", 0.3391, 0.455, 0.0554], ["S", 0.0047, 0.1209, 0.9941], ["S", 0.0046, 0.1202, 0.1173], ["W", 0.5054, 0.7888, 0.0566], ["S", 0.1713, 0.4548, 0.9937], ["S", 0.1725, 0.4546, 0.1165], ["W", 0.5052, 0.289, 0.0566], ["S", 0.1721, 0.9548, 0.9944], ["S", 0.1717, 0.9556, 0.1184], ["W", 0.672, 0.6218, 0.0564], ["S", 0.3391, 0.2881, 0.994], ["S", 0.3382, 0.2889, 0.118], ["W", 0.8378, 0.9543, 0.0563], ["S", 0.5062, 0.623, 0.9942], ["S", 0.5045, 0.6211, 0.1181], ["W", 0.6718, 0.1209, 0.0573], ["S", 0.3387, 0.7887, 0.9946], ["S", 0.3379, 0.7879, 0.1183], ["W", 0.8386, 0.455, 0.0569], ["S", 0.5059, 0.1226, 0.9955], ["S", 0.5046, 0.1218, 0.1187], ["W", 0.0055, 0.7887, 0.0564], ["S", 0.6723, 0.4552, 0.9947], ["S", 0.6716, 0.4554, 0.1185], ["W", 0.005, 0.2876, 0.056], ["S", 0.6723, 0.9554, 0.9949], ["S", 0.6718, 0.9541, 0.1189], ["O", 0.8372, 0.6375, 0.3309], ["Sc", 0.989, 0.3429, 0.4984], ["O", 0.9736, 0.6524, 0.4655], ["O", 0.557, 0.1017, 0.564], ["O", 0.6554, 0.0017, 0.3899], ["Sc", 0.3184, 0.5878, 0.6317], ["Sc", 0.1414, 0.6851, 0.4112], ["O", 0.0106, 0.7042, 0.7149], ["O", 0.1615, 0.5396, 0.2298], ["Sc", 0.0588, 0.1434, 0.2938], ["O", 0.3206, 0.1894, 0.5431], ["Sc", 0.5997, 0.6841, 0.5021], ["O", 0.8219, 0.3156, 0.3729], ["O", 0.4722, 0.2905, 0.6455], ["O", 0.7744, 0.7857, 0.5501], ["O", 0.9135, 0.1454, 0.3382], ["O", 0.8368, 0.7171, 0.7907], ["Sc", 0.3475, 0.2564, 0.3503], ["Sc", 0.3056, 0.482, 0.7797], ["Sc", 0.836, 0.999, 0.6736], ["Sc", 0.1017, 0.1835, 0.7507], ["O", 0.806, 0.3379, 0.6618], ["O", 0.3264, 0.3126, 0.7372], ["O", 0.7849, 0.1744, 0.7994], ["Zn", 0.4906, 0.3426, 0.7943], ["O", 0.4555, 0.1107, 0.716], ["Sc", 0.1201, 0.7363, 0.5274], ["O", 0.6044, 0.748, 0.346], ["Zn", 0.7363, 0.1845, 0.605], ["O", 0.9517, 0.4923, 0.7808], ["O", 0.2993, 0.8688, 0.5682], ["O", 0.0197, 0.0798, 0.5673], ["O", 0.9423, 0.2849, 0.583], ["Zn", 0.6196, 0.2766, 0.6905], ["Zn", 0.6675, 0.2024, 0.501], ["Sc", 0.7441, 0.9402, 0.3182], ["O", 0.3112, 0.4006, 0.6253], ["Sc", 0.15, 0.1674, 0.485], ["O", 0.6149, 0.9482, 0.2706], ["O", 0.3987, 0.7949, 0.6458], ["Zn", 0.2869, 0.9643, 0.3416], ["O", 0.1749, 0.0324, 0.7523], ["O", 0.8187, 0.3214, 0.8804], ["O", 0.1906, 0.3391, 0.3284], ["Zn", 0.1157, 0.9797, 0.5786], ["Sc", 0.8611, 0.0621, 0.4176], ["Sc", 0.8075, 0.7025, 0.6123], ["O", 0.2954, 0.2135, 0.4304], ["O", 0.1728, 0.0721, 0.323], ["Sc", 0.1366, 0.6927, 0.7811], ["O", 0.1785, 0.9618, 0.6446], ["O", 0.4408, 0.6455, 0.4449], ["O", 0.047, 0.1647, 0.6735], ["Sc", 0.2749, 0.4421, 0.2614], ["Zn", 0.6354, 0.1641, 0.849], ["Sc", 0.2738, 0.5689, 0.4968], ["Sc", 0.9996, 0.8432, 0.3229], ["O", 0.6857, 0.8376, 0.8492], ["O", 0.4195, 0.6541, 0.5587], ["Sc", 0.484, 0.8642, 0.4368], ["Sc", 0.9585, 0.3372, 0.8197], ["O", 0.3357, 0.8093, 0.3648], ["Sc", 0.4497, 0.8038, 0.7232], ["O", 0.4015, 0.3585, 0.2698], ["O", 0.9047, 0.9339, 0.2678], ["Sc", 0.1931, 0.6748, 0.291], ["O", 0.4549, 0.1493, 0.3473], ["Sc", 0.8162, 0.9908, 0.537], ["O", 0.0608, 0.5527, 0.3437], ["O", 0.7425, 0.6756, 0.4481], ["O", 0.2739, 0.8237, 0.7279], ["Sc", 0.9502, 0.4756, 0.5979], ["O", 0.7182, 0.9954, 0.6078], ["Sc", 0.7172, 0.9754, 0.788], ["Sc", 0.1052, 0.2626, 0.6024], ["Zn", 0.4756, 0.8179, 0.3129], ["O", 0.5313, 0.9722, 0.8907], ["Zn", 0.6625, 0.6635, 0.82], ["O", 0.1204, 0.5507, 0.6533], ["Sc", 0.3631, 0.0387, 0.5188], ["O", 0.9385, 0.9919, 0.474], ["O", 0.1793, 0.3508, 0.5219], ["O", 0.8902, 0.9042, 0.3759], ["Sc", 0.0328, 0.3552, 0.3726], ["Zn", 0.9823, 0.4204, 0.7072], ["O", 0.1093, 0.492, 0.4392], ["Zn", 0.8514, 0.4851, 0.3486], ["Sc", 0.1783, 0.7803, 0.6563], ["O", 0.5073, 0.9346, 0.789], ["O", 0.8122, 0.1509, 0.4885], ["O", 0.1033, 0.8436, 0.3898], ["O", 0.4052, 0.5946, 0.7096], ["O", 0.6072, 0.8788, 0.504], ["O", 0.6345, 0.4371, 0.7351], ["Sc", 0.451, 0.376, 0.5792], ["Sc", 0.3048, 0.1347, 0.6856], ["O", 0.48, 0.1855, 0.8275], ["O", 0.0888, 0.3659, 0.7515], ["O", 0.2791, 0.7599, 0.4729], ["Zn", 0.3846, 0.8204, 0.8475], ["O", 0.2883, 0.6426, 0.8058], ["O", 0.8691, 0.8413, 0.6692], ["O", 0.3446, 0.615, 0.3038], ["Zn", 0.4786, 0.3638, 0.4485], ["Sc", 0.4976, 0.8824, 0.5766], ["Sc", 0.972, 0.8612, 0.7391], ["Sc", 0.956, 0.8334, 0.4427], ["O", 0.1353, 0.294, 0.8333], ["Sc", 0.3565, 0.0114, 0.7831], ["Sc", 0.4939, 0.4661, 0.6888], ["O", 0.563, 0.4777, 0.5131], ["O", 0.9088, 0.0115, 0.7569], ["O", 0.6446, 0.3312, 0.4441], ["O", 0.221, 0.847, 0.8319], ["Sc", 0.7631, 0.5104, 0.4826], ["O", 0.1091, 0.5475, 0.5439], ["O", 0.8122, 0.401, 0.5344], ["O", 0.1559, 0.8281, 0.284], ["O", 0.1372, 0.931, 0.5054], ["Zn", 0.4246, 0.583, 0.3707], ["O", 0.0393, 0.2392, 0.4337], ["O", 0.6574, 0.9066, 0.7149], ["O", 0.4986, 0.4549, 0.3787], ["O", 0.6124, 0.557, 0.625], ["O", 0.4826, 0.5084, 0.8163], ["O", 0.9832, 0.6814, 0.5947], ["Zn", 0.8278, 0.5577, 0.7528], ["O", 0.4901, 0.0499, 0.4569], ["O", 0.1156, 0.259, 0.2245], ["Zn", 0.6894, 0.6411, 0.3716], ["Sc", 0.6154, 0.1715, 0.3903], ["H", 0.0903, 0.5038, 0.2031], ["H", 0.0427, 0.2585, 0.2035], ["H", 0.8832, 0.9065, 0.2315], ["H", 0.4638, 0.341, 0.2488], ["H", 0.4917, 0.9901, 0.9215], ["H", 0.818, 0.3902, 0.9035], ["H", 0.6306, 0.8408, 0.8783], ["H", 0.1591, 0.2609, 0.8647]]}, "definitions": "The barrier for holes is the channel's valence edge less the insulator's, and that for electrons is the insulator's conduction edge less the channel's. By our own rule, the glass's valence edge passes over one filled level for every 20 anions, which in oxides usually puts it 0.2 to 0.7 eV under the highest, and with nitrogen can put it further. Its conduction edge passes over up to as many empty levels that are spread over fewer than ten atoms.", "run_times": ["r²SCAN and HSE06 on the channel in our DFT code, 2 runs (3 to 12 atoms): 22 to 28 s each on 16 vCPUs (AMD EPYC, Intel Xeon).", "melt, quench and vibrations of the glass with PET-MAD, 6 runs (115 atoms): 2,001 to 2,467 s each on 4 vCPUs (AMD EPYC).", "r²SCAN relaxation of the glass in our DFT code, 6 runs (115 atoms): 135 to 514 s each on 16 vCPUs (AMD EPYC, Intel Xeon).", "levels of the glass in our DFT code, once with HSE06 and twice with dielectric-dependent PBE0, 6 runs (115 atoms): 299 to 653 s each on 16 vCPUs (AMD EPYC, Intel Xeon).", "melt and quench of the film with PET-MAD, 16 runs (139 atoms): 829 to 2,137 s each on 4 vCPUs (AMD EPYC, Intel Xeon).", "relaxation of the sheet on the film with PET-MAD and D3, 16 runs (175 atoms): 298 to 746 s each on 4 vCPUs (AMD EPYC, Intel Xeon).", "r²SCAN+rVV10 relaxation of the stack in our DFT code, 16 runs (175 atoms): 51 to 235 s each on 16 vCPUs (AMD EPYC, Intel Xeon)."]}